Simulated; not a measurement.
{"formula": "La2O3", "space_group": "P-3m1", "property": "relaxed structure and ground state", "method": {"name": "vdW-DF2", "program": "VASP 6.6.1", "in_general": "The crystal is relaxed with density functional theory in VASP, a plane-wave PAW code, using vdW-DF2, a nonlocal van der Waals functional, with spin. DFT starts from a learned potential's guess (PET-MAD or PET-OMat) where that lies near the starting structure, and from the starting structure too where the guess goes far. A few collinear magnetic orders are tried wherever a moment survives, and the relaxation keeps the starting symmetry unless such an order lowers it. All this is at 0 K, for perfectly ordered crystals, without zero-point energy, spin–orbit coupling or a Hubbard U. VASP gives the energies, forces and stresses, and our own optimiser moves the atoms and the cell, with the stress corrected for the finite cutoff."}, "structure": {"cell": {"a": 4.003, "c": 6.357}, "sites": [["La", "2d", "1/3", "2/3", 0.2478], ["O", "1a", 0, 0, 0], ["O", "2d", "1/3", "2/3", 0.6455]], "relaxed_in": "vdW-DF2", "starting_structure": "a calculated one from the Materials Project", "before_relaxation": {"space_group": "P-3m1", "cell": {"a": 3.931, "c": 6.112}, "sites": [["La", "2d", "1/3", "2/3", 0.2462], ["O", "1a", 0, 0, 0], ["O", "2d", "1/3", "2/3", 0.6459]]}}, "values": {"volume_Å3_per_atom": 17.64, "density_g_per_cm3": 6.13, "formation_energy_eV_per_atom": -3.777, "band_gap_eV": 3.76, "least_direct_gap_eV": 3.93, "magnetic_order": "none"}, "notes_on_the_results": {"notes": ["Relaxed La₂O₃: space group P-3m1, 5 atoms in the primitive cell, 17.64 Å³ per atom, 6.13 g/cm³", "Neighbours: La has 7 O (3 at 2.41, 1 at 2.53 and 3 at 2.80 Å). O1 has 6 La at 2.80 Å. O2 has 4 La (3 at 2.41 and 1 at 2.53 Å). The shortest La–La distance is 3.91 Å.", "Formation energy: −3.777 eV per atom, from double hcp La (space group P6_3/mmc) and O₂ molecules.", "Magnetism: no moments survive from a start with parallel spins.", "Band gap (vdW-DF2): 3.76 eV, indirect, from L to M. The least direct gap is 3.93 eV, at K."]}, "run_times": {"this_calculation": ["VASP, vdW-DF2 single point, 2 runs (5 atoms): 28 s (75 k-points, spin-polarised, light settings) and 39 s (288 k-points) on 16 vCPUs (AMD EPYC).", "The learned potential PET-OMat, finite-difference Hessian to precondition DFT's relaxation (5 atoms): 14 s on 4 vCPUs (AMD EPYC).", "VASP, vdW-DF2 relaxation (5 atoms, 75 k-points, 5 steps): 80 s on 16 vCPUs (AMD EPYC).", "VASP, vdW-DF2 single point with band energies (5 atoms, 144 k-points, bands at 205 k-points): 93 s on 16 vCPUs (AMD EPYC).", "Together these used 65 vCPU-minutes."]}}